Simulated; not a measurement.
{"formula": "CaBiCuS3", "space_group": "P2_1/m", "property": "relaxed structure and formation energy", "method": {"name": "r²SCAN", "program": "dft", "known_error": "On compounds other than oxides and halides in our tests, it missed measured formation enthalpies by 0.06 eV per atom and volumes by 1.6% on average. Its competing phases and elements may have used any of our builds. Put on one zero, their energies agreed within 0.13 meV per atom in nine of ten, but about one magnetic run in fifty ended in another state."}, "notes": ["A learned potential took the relaxation's first steps, and DFT finished it. No distortion of lower symmetry was looked for, except any that an order of spins or orbitals brings, so the crystal may be unstable against one.", "The values with spin–orbit coupling rest on a further run, with no atom moved. All the others leave it out. In our tests on four compounds of Pb, formation energies lay 0.12 eV per atom below measured enthalpies on average without the coupling, and 0.03 below with it.", "The hull is built from a list of measured and predicted phases of these elements, in the same method. Most of those were relaxed by a learned potential and then loosely by DFT, which in a few left the potential's cell as it was.", "In our tests the cohesive energies of 22 transition metals missed by 0.4 eV per atom on average, and a compound carries its elements' errors in proportion.", "Without spin–orbit coupling, which lowers free atoms of Tl, Pb, Bi and Po, the cohesive energy is too high.", "A label such as S1 counts that element's sites, in the structure's order.", "Our list of phases has no other structure of this formula, so none was compared.", "r²SCAN puts Cu's and Ag's filled d levels too high, so such a compound's gap is typically 0.6 to 1.1 eV too narrow, and can close.", "With spin–orbit coupling a gap in r²SCAN is usually too narrow, so it needn't be nearer the real one than the gap without."], "values": {"formation_energy_eV_per_atom": -1.004, "energy_above_hull_meV_per_atom": 57, "cohesive_energy_eV_per_atom": 3.86, "band_gap_eV": 1.33, "gap_is_direct": true, "least_direct_gap_eV": 1.33, "density_g_per_cm3": 5.07, "volume_Å3_per_atom": 22.3, "magnetic_order": "none", "formation_energy_with_spin_orbit_eV_per_atom": -0.943, "band_gap_with_spin_orbit_eV": 0.6, "least_direct_gap_with_spin_orbit_eV": 0.61, "dimensions_of_bonding": 3, "is_polar": false, "nearest_neighbours_Å": {"Cu–S": 2.38, "Bi–S": 2.81, "Ca–S": 2.92}, "neighbours": {"Ca": "7 S at 2.92 to 3.08 Å", "Bi": "6 S (2 at 2.81, 2 at 2.82 and 2 at 2.83 Å) [BiS₆ octahedron, angles 85 to 99°]", "Cu": "4 S (1 at 2.38, 2 at 2.39 and 1 at 2.40 Å) and 2 Cu at 2.59 Å [CuS₄ tetrahedron, angles 98 to 114°]", "S1": "1 Cu at 2.40 Å, 2 Bi at 2.82 Å and 3 Ca (2 at 2.96 and 1 at 3.08 Å)", "S2": "3 Bi (1 at 2.81 and 2 at 2.83 Å) and 2 Ca at 2.92 Å", "S3": "3 Cu (1 at 2.38 and 2 at 2.39 Å), 1 Bi at 2.81 Å and 2 Ca at 2.93 Å"}, "shortest_distances_of_other_pairs_Å": {"Ca–Cu": 3.18, "Bi–Cu": 3.3, "Ca–Ca": 3.88, "Bi–Bi": 3.88}, "lowest_mixture_of_other_formulas": [{"formula": "BiCuS2", "space_group": "Pnma", "share_of_atoms": 0.667, "formation_energy_eV_per_atom": -0.361, "structure_is_from": "the Materials Project"}, {"formula": "CaS", "space_group": "Fm-3m", "share_of_atoms": 0.333, "formation_energy_eV_per_atom": -2.461, "structure_is_from": "the Materials Project"}], "energy_above_that_mixture_meV_per_atom": 57}, "structure": {"cell": {"a": 8.256, "b": 3.881, "c": 8.512, "beta": 101.06}, "sites": [["Ca", "2e", 0.1717, 0.25, 0.2329], ["Bi", "2e", 0.6644, 0.25, 0.1734], ["Cu", "2e", 0.0818, 0.25, 0.5799], ["S", "2e", 0.099, 0.25, 0.8647], ["S", "2e", 0.5873, 0.25, 0.8367], ["S", "2e", 0.789, 0.25, 0.5041]], "relaxed_in": "r²SCAN", "before_relaxation": {"source": "a calculated one from the Alexandria database", "space_group": "P2_1/m", "cell": {"a": 8.279, "b": 3.898, "c": 8.549, "beta": 100.88}, "sites": [["Ca", "2e", 0.1706, 0.25, 0.2335], ["Bi", "2e", 0.6643, 0.25, 0.1731], ["Cu", "2e", 0.0831, 0.25, 0.5811], ["S", "2e", 0.0983, 0.25, 0.8661], ["S", "2e", 0.5878, 0.25, 0.837], ["S", "2e", 0.788, 0.25, 0.5048]]}}, "notes_on_the_results": {"notes": ["Through its 7 S, Ca shares faces with 2 Ca, edges with 2 Ca, 4 Bi and 3 Cu, and corners with 6 Bi and 3 Cu. Through its 6 S, Bi shares edges with 4 Ca, 4 Bi and 2 Cu, and corners with 6 Ca and 1 Cu. Through its 4 S, Cu shares edges with 3 Ca, 2 Bi and 2 Cu, and corners with 3 Ca, 1 Bi and 2 Cu (Cu–S–Cu 109°).", "The formation energy is relative to fcc Ca, rhombohedral Bi, fcc Cu and orthorhombic S₈.", "No moments survive from a start with parallel spins.", "The band gap is direct, at the zone-boundary point k = (0.5, 0, −0.5). The valence bands are as high at the zone-boundary point k = (0, 0, 0.5), to within 0.01 eV. Here k is in the reciprocal axes of the conventional cell."]}, "run_times": {"relaxation_and_ground_state": ["The learned potential PET-MAD, first guess at the structure, which DFT may not use (12 atoms): 17 s on 4 vCPUs (AMD EPYC).", "r²SCAN single point, 3 runs (12 atoms): from 8 s (30 k-points) to 21 s (150 k-points) on 4 vCPUs (AMD EPYC), summing to 45 s.", "r²SCAN relaxation (12 atoms, 36 k-points, 6 steps): 19 s on 4 vCPUs (AMD EPYC).", "r²SCAN single point with band energies (12 atoms, 36 k-points, bands at 83 k-points): 7 s on 16 vCPUs (AMD EPYC).", "r²SCAN single point with band energies (12 atoms, 36 k-points, bands at 26 k-points): 18 s on 4 vCPUs (AMD EPYC).", "r²SCAN+SOC single point with band energies, 2 runs (12 atoms, 30 k-points): 12 s (bands at 10 k-points) and 13 s (with a search for the band edges over many further k-points) on 16 vCPUs (AMD EPYC).", "Together these used 15 vCPU-minutes."]}}